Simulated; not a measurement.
{"formula": "Cs2AgSbBr6", "space_group": "Fm-3m", "property": "effective masses", "method": {"name": "r²SCAN+rVV10 without spin–orbit coupling or phonons, as the bare bands' conductivity masses, averaged over each edge's carriers at 300 K", "program": "The DFT code and BoltzTraP2 26.3.1", "known_error": "In our tests against HSE06 with spin–orbit coupling, r²SCAN's mean masses were 8% off for the electrons of 12 semiconductors and 13% off for the holes of nine, which were mostly too light."}, "notes": ["The distance to the next band is the least at one k-point, among the states within 0.1 eV of the edge.", "Spin–orbit coupling on its heavy atoms can change the masses markedly.", "The remaining notes are on the crystal's structure and ground state.", "r²SCAN+rVV10 puts Cu's and Ag's filled d levels too high, so such a compound's gap is typically 1 to 2 eV too narrow, and can close."], "values": {"electron_mass_mₑ": 0.28, "electron_density_of_states_mass_mₑ": 0.71, "effective_density_of_conduction_states_at_300_K_per_cm3": 1.5e+19, "conduction_bottom_at": "L", "distance_to_the_next_conduction_band_eV": 2.17, "hole_mass_mₑ": 0.36, "hole_density_of_states_mass_mₑ": 1.0, "effective_density_of_valence_states_at_300_K_per_cm3": 2.6e+19, "valence_top_at": "X", "distance_to_the_next_valence_band_eV": 1.08}, "structure": {"cell": {"a": 11.132}, "sites": [["Cs", "8c", 0.25, 0.25, 0.25], ["Ag", "4a", 0, 0, 0], ["Sb", "4b", 0.5, 0.5, 0.5], ["Br", "24e", 0.2496, 0, 0]], "relaxed_in": "r²SCAN+rVV10", "starting_structure": "a calculated one from the Materials Project"}, "ground_state": {"method": "r²SCAN+rVV10", "program": "dft", "energy_above_hull_meV_per_atom": 0, "magnetic_order": "none"}, "run_times": {"this_property": ["r²SCAN+rVV10 single point with band energies (10 atoms, 3×3×3 k-mesh, bands at 16 k-points): 15 s on 4 vCPUs (Intel Xeon).", "r²SCAN+rVV10 single point with band energies, 5 runs (10 atoms, 3×3×3 k-mesh): from 7 s (bands at 210 k-points) to 21 s (bands at 320 k-points) on 16 vCPUs (Intel Xeon), summing to 74 s.", "BoltzTraP2, band interpolation and Boltzmann transport (10 atoms, 2 bands, 425 irreducible k-points): 6 s on 4 vCPUs (AMD EPYC).", "Together these used 21 vCPU-minutes."]}}